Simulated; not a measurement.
{"formula": "Ca6Pd2O", "space_group": "P2_1/c", "property": "plasma frequency and Fermi velocity", "method": {"name": "r²SCAN", "program": "The DFT code and BoltzTraP2 26.3.1", "known_error": "In our tests on 28 metals, its plasma frequencies missed the measured ones by 13% in the median and were mostly too high, most of all in the magnets Fe and FeSn, at 1.7 and 2.6 times the measured."}, "notes": ["BoltzTraP2 interpolated the bands from 2537 irreducible k-points. The sums over the Fermi surface are at 300 K, without spin–orbit coupling. The plasma frequency is Drude's, unscreened. All electrons are taken to have one mean free path λ, which isn't calculated. Correlations that make electrons heavier are left out."], "structure": {"cell": {"a": 6.617, "b": 7.466, "c": 11.447, "beta": 124.13}, "sites": [["Ca", "4e", 0.1217, 0.0352, 0.2387], ["Ca", "4e", 0.2158, 0.6999, 0.0595], ["Ca", "4e", 0.3629, 0.161, 0.0578], ["Pd", "4e", 0.288, 0.1038, 0.7519], ["O", "2a", 0, 0, 0]], "relaxed_in": "r²SCAN", "starting_structure": "a calculated one from the Alexandria database"}, "values": {"plasma_frequency_eV": 2.04, "rms_fermi_velocity_1e5_m_per_s": 3.35, "resistivity_times_mean_free_path_1e-16_ohm_m2": 43.3, "lowest_plasma_frequency_eV": 1.72, "highest_plasma_frequency_eV": 2.36, "resistivity_times_mean_free_path_along_best_axis_1e-16_ohm_m2": 33.5, "resistivity_times_mean_free_path_along_worst_axis_1e-16_ohm_m2": 55.1}, "ground_state": {"method": "r²SCAN", "program": "dft", "energy_above_hull_meV_per_atom": 63, "magnetic_order": "none"}, "notes_on_the_results": {"notes": ["The plasma frequency is 2.36 eV at 15° from the normal to the ab plane, 1.98 along b and 1.72 at 15° from a, with a root mean square of 2.04. On their own k-mesh, these sums have 0.37 states per eV and atom at the Fermi level.", "The resistivity times λ is 33.5 × 10⁻¹⁶ Ω m² at 17° from the normal to the ab plane, 46.8 along b and 55.1 at 17° from a, with a harmonic mean of 43.3."]}, "run_times": {"this_property": ["r²SCAN single point with band energies, 11 runs (18 atoms, 96 k-points): from 15 s (bands at 54 k-points) to 3.2 min (bands at 846 k-points) on 16 vCPUs, summing to 15 min.", "BoltzTraP2, band interpolation and Boltzmann transport, 5 runs (18 atoms): from 2 s (8 bands, 54 irreducible k-points) to 38 s (10 bands, 2,537 irreducible k-points) on 4 vCPUs, summing to 55 s.", "Together these used 3.9 vCPU-hours."]}}